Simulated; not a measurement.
{"series": "infrared bands: on α-cristobalite SiO₂(101) with 4.9 single silanols per nm²: first a precursor of Hf binds at O–H and loses Cl as HCl; and in this step H₂O replaces the grafted group's Cl with OH, releasing HCl", "what_changes": "the rest of the precursor", "about": "These values are gathered from the members' own records, and the series may have further members that aren't given here. A pair of members is compared in the methods that have both. The methods disagree on it if two put it in opposite orders, each by more than any stated margin, and it's otherwise too close to tell if one is within that margin. Signs are counted likewise. A percentage is null where the mean size is within the margin. Agreement between methods doesn't show that they're right.", "quantities": [{"quantity": "the harmonic wavenumber of the mean O–H stretch of OH on A, after the step, in cm⁻¹", "methods_and_checks": ["Plane-wave PAW DFT on slabs in VASP 6.6.1, with each method's force constants at its own minimum, for the atoms around the named group alone. In the quantity's name, M stands for an added group's central atom, A for one of the face's own atoms other than C, N, O or a chalcogen, and Hal for a halogen. A mean is over r²SCAN+rVV10's modes of that motion, by our code's assignment, whatever their phase or intensity, so neither it nor a highest mode need be where a member's band peaks. The other methods' modes are matched to those. Anharmonicity, which these values lack, lowers a stretch of H by about 4%, or more if it's hydrogen-bonded. Against 27 measured bands of groups on oxides and nitrides, mostly as powders or films, r²SCAN+rVV10's wavenumbers (with anharmonicity for stretches of H, and otherwise harmonic) are a median 1.5% off, or 27 cm⁻¹, with 11 too high. 25 are within 6%, and the worst is 9% off. Of 24 differences of 20 cm⁻¹ or more between like bands, 19 have the right sign, and their median error is 60%. 2 more measured bands couldn't be matched with a calculated one. 1 hadn't finished, and couldn't turn the verdict. That missed our marks, which were a median of 2.5%, nine in ten within 6%, four signs in five, and differences to 50%."], "members": [{"member": "HfCl₄", "note": "Here it's the mean O–H stretch of OH on Si.", "r²SCAN+rVV10": 3799.0, "rev-vdW-DF2": 3657.0, "PBEsol": 3670.0}, {"member": "HfCp₂Cl₂", "note": "Here it's the mean O–H stretch of OH on Si.", "r²SCAN+rVV10": 3814.0, "rev-vdW-DF2": 3687.0, "PBEsol": 3715.0}], "agreement": {"margin": 10.0, "all methods": {"on_each_member's_sign": {"agree": 2, "disagree": 0}, "on_each_pair's_order": {"agree": 1, "disagree": 0}}, "rev-vdW-DF2 against r²SCAN+rVV10": {"on_each_member's_sign": {"agree": 2, "disagree": 0}, "on_each_pair's_order": {"agree": 1, "disagree": 0}, "mean_difference": -134.0, "mean_absolute_difference_as_percent_of_the_mean_size": 3.5, "mean_absolute_difference_in_changes_between_members_as_percent_of_their_mean_size": 100.0}, "PBEsol against r²SCAN+rVV10": {"on_each_member's_sign": {"agree": 2, "disagree": 0}, "on_each_pair's_order": {"agree": 1, "disagree": 0}, "mean_difference": -114.0, "mean_absolute_difference_as_percent_of_the_mean_size": 3.0, "mean_absolute_difference_in_changes_between_members_as_percent_of_their_mean_size": 200.0}}}]}